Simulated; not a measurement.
{"formula": "Ag2HgGeTe2S2", "space_group": "C2", "property": "point defect", "of": {"defect": "Te vacancy"}, "method": {"name": "DD-RSH-CAM supercell at one k-point, with the atoms held where r²SCAN+rVV10 left them after a search in PBEsol, and corrected for its size", "program": "VASP 6.6.1, with our DFT code for the band gap and the permittivities, and pydefect 0.10.1 for the correction", "known_error": "Seven anion vacancies' levels were 0.2 eV from measured ones on average."}, "notes": ["Those differ slightly, which adds to the error of any difference between the runs, and can by itself fail a check.", "Charges from +2 to 0 were calculated, in a supercell of 48 atoms whose images lie 11.2 Å apart. There, at one mean-value k-point, away from Γ, VASP relaxed seven defect structures with PBEsol, and then, with r²SCAN+rVV10, the best at each charge that the defect held. A relaxation stops, often at its first step in the second functional, once it is predicted to gain under 4 meV more in the first or 8 meV in the second, and that gain is counted. One that runs out of steps may have up to 50 meV left. The size correction (after Kumagai and Oba) uses a static permittivity of 12.4 to 16.5 by axis, from our DFT code's perturbation theory with r²SCAN. That functional gives this crystal a direct gap of only 0.45 eV, so the permittivity is a rough one, from a coarse k-mesh that avoids the points of high symmetry.", "The remaining notes are on the crystal's structure and ground state.", "r²SCAN+rVV10 puts Cu's and Ag's filled d levels too high, so such a compound's gap is typically 0.6 to 1.1 eV too narrow, and can close.", "With spin–orbit coupling a gap in r²SCAN+rVV10 is usually too narrow, so it needn't be nearer the real one than the gap without."], "caution": "Some of these results are doubtful; see the notes after them.", "values": {"host_band_gap_eV": 1.01, "stable_charges": null, "transition_levels": [{"charges": "+2/0", "above_valence_band_eV": null, "below_conduction_band_eV": null}]}, "structure": {"cell": {"a": 13.286, "b": 5.929, "c": 5.912, "beta": 114.69}, "sites": [["Ag", "4c", 0.245, 0, 0.3191], ["Hg", "2a", 0, 0.4226, 0], ["Ge", "2b", 0, 0.9197, 0.5], ["Te", "4c", 0.139, 0.1829, 0.8427], ["S", "4c", 0.1063, 0.7268, 0.3582]], "relaxed_in": "r²SCAN+rVV10", "starting_structure": "a calculated one from the Open Quantum Materials Database"}, "ground_state": {"method": "r²SCAN+rVV10", "program": "our DFT code", "energy_above_hull_meV_per_atom": 47, "magnetic_order": "none"}, "notes_on_the_results": {"notes": ["VASP then ran DD-RSH-CAM on two of the defect's structures and on the perfect cell, with the atoms held. Those are the states that were stable in r²SCAN or might become so, and the hybrid hasn't tested any other charge. The valence-band top is the perfect cell's highest level, moved by r²SCAN's step from its k-point to the true top, and the gap of 1.0 eV is DD-RSH-CAM's by our DFT code. These values leave out spin–orbit coupling, which narrows the ground state's gap by 0.11 eV. DD-RSH-CAM's share of exact exchange falls from 100% at short range to 10% at long range, which is the inverse of the crystal's electronic permittivity, and is half way between at 0.4 Å.", "The study in r²SCAN has these doubts. A separate search, for the crystal's doping limits, found this defect lower, with a formation energy at the valence-band top of 2.71 eV at a charge of −2. So which charges are stable isn't settled, nor is any level or energy that this undercuts. The hybrid ran only on its structures, so a level beside a charge of −2 isn't settled here either.", "As the Fermi level rises through the gap, the defect's charge seems to go from +2 to 0. (+2/0) isn't settled: at a charge of +1, not every starting structure settled in the search for a distortion that traps its electron. Whatever that state's energy, the charges +2 and 0 cross 0.44 eV above the valence-band top and 0.56 eV below the conduction-band bottom. The charge of 0 may not be stable at all, since the state at a charge of +1 may lie lower. No negative state was found to be stable in the gap.", "Counting from the valence-band top, the study from r²SCAN+rVV10's energies, in HSE06's gap of 0.9 eV, has (+2/0) unsettled at 0.28 eV.", "At a charge of +2, its nearest Ge (at first 2.61 Å away) moves about 0.75 Å outwards, its nearest Hg (at first 2.78 Å away) moves about 0.8 Å outwards, and its 2 nearest Ag (at first 2.79 to 2.84 Å away) move by 0.2 to 0.7 Å outwards. At a charge of 0, its nearest Ge (at first 2.61 Å away) moves about 0.55 Å inwards, its nearest Hg (at first 2.78 Å away) moves about 0.8 Å outwards, and its 2 nearest Ag (at first 2.79 to 2.84 Å away) move by up to 0.7 Å outwards.", "No run was made at a negative charge, since the search stops where PBEsol shows no level of the defect's own for more electrons, so such a state isn't ruled out. Not every starting structure settled in the search for a distortion that traps an electron at a charge of +2, so a lower state at a charge of +1 may have been missed."]}, "run_times": {"this_property": ["Our DFT code, r²SCAN DFPT permittivity and Born charges with their ground state (8 atoms, 200 k-points, further k-points of its own for the field's response): 2.1 min on 16 vCPUs (Intel Xeon).", "Our DFT code, RPA@r²SCAN dielectric matrix at one q-point with its ground state (8 atoms, 4 k-points, 883 empty bands, 150 eV screening cutoff): 19 s on 16 vCPUs (AMD EPYC).", "Our DFT code, DD-RSH-CAM single point (8 atoms, 75 k-points): 1.8 min on 16 vCPUs (Intel Xeon).", "Our DFT code, DD-RSH-CAM's screened stand-in single point with band energies (8 atoms, 75 k-points, bands at 3 k-points): 2.4 min on 16 vCPUs (Intel Xeon).", "Our DFT code, r²SCAN single point, 2 runs (8 atoms): 6 s (48 k-points) and 11 s (200 k-points) on 4 vCPUs.", "Our DFT code, r²SCAN single point with band energies, 4 runs (8 atoms): from 11 s (120 k-points, bands at 10 k-points) to 35 s (120 k-points, bands at 179 k-points) on 4 vCPUs (Intel Xeon), summing to 83 s.", "Our DFT code, HSE06 single point with band energies (8 atoms, 75 k-points, bands at 3 k-points): 81 s on 16 vCPUs (AMD EPYC).", "Our DFT code, HSE06 single point (8 atoms, 75 k-points): 70 s on 16 vCPUs (AMD EPYC).", "Our DFT code, r²SCAN DFPT permittivity and Born charges with their ground state (8 atoms, 42 k-points): 4.3 min on 4 vCPUs (Intel Xeon 6975P-C).", "Our DFT code, r²SCAN DFPT Γ-point phonons with their ground state (8 atoms, 42 k-points): 33 min on 4 vCPUs (Intel Xeon 6975P-C).", "pydefect, finite-size charge corrections, 10 runs: 2 to 3 s each on 4 vCPUs, summing to 22 s.", "Its runs, timed or not, include those on the perfect crystal, and the semilocal search for the defect's structures."]}}